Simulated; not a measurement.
{"formula": "C18H14N4OS", "space_group": "P2_1", "property": "electric field gradients and quadrupole couplings", "method": {"name": "r²SCAN+rVV10", "program": "dft", "known_error": "In our tests on 74 crystals, 83 quadrupole couplings of various elements lay typically 10% from the measured ones, and within 25% four times in five, though small ones can be far off."}, "notes": ["The gradients are for atoms at rest. Vzz is the tensor's principal value of largest size. A coupling is the size of eQVzz/h, for the isotope's tabulated quadrupole moment Q (Stone, IAEA, INDC(NDS)-0833, 2021). A site's number counts its element's sites in the structure's order.", "Our tests had no ²H, and no ¹⁴N in a molecule. Where water or a CH₃, NH₃ or NH₄ group turns, a measured coupling is an average, and can be far smaller."], "caution": "Some of these results are doubtful; see the notes after them.", "structure": {"cell": {"a": 4.44, "b": 18.632, "c": 9.259, "beta": 102.88}, "sites": [["C", "2a", 0.0028, 0, 0.3237], ["C", "2a", 0.0087, 0.5694, 0.2783], ["C", "2a", 0.0327, 0.6673, 0.0539], ["C", "2a", 0.0451, 0.9487, 0.2191], ["C", "2a", 0.1507, 0.4471, 0.9189], ["C", "2a", 0.1756, 0.1095, 0.9738], ["C", "2a", 0.1891, 0.0592, 0.8615], ["C", "2a", 0.2114, 0.6265, 0.3058], ["C", "2a", 0.2238, 0.6755, 0.192], ["C", "2a", 0.2293, 0.5498, 0.7126], ["C", "2a", 0.2096, 0.2698, 0.5064], ["C", "2a", 0.2573, 0.3399, 0.5367], ["C", "2a", 0.2801, 0.2356, 0.3767], ["C", "2a", 0.3773, 0.8354, 0.9416], ["C", "2a", 0.3874, 0.9961, 0.8963], ["C", "2a", 0.3964, 0.4962, 0.96], ["C", "2a", 0.4255, 0.5496, 0.8547], ["C", "2a", 0.4361, 0.3439, 0.2833], ["H", "2a", 0.0021, 0.5303, 0.3637], ["H", "2a", 0.04, 0.7037, 0.9635], ["H", "2a", 0.1585, 0.0017, 0.4319], ["H", "2a", 0.1169, 0.2355, 0.5807], ["H", "2a", 0.113, 0.4082, 0.9993], ["H", "2a", 0.1508, 0.8116, 0.8965], ["H", "2a", 0.2348, 0.9108, 0.2467], ["H", "2a", 0.2056, 0.3643, 0.6349], ["H", "2a", 0.2578, 0.5916, 0.6357], ["H", "2a", 0.367, 0.6327, 0.4134], ["H", "2a", 0.3877, 0.7196, 0.2127], ["H", "2a", 0.3248, 0.1349, 0.1972], ["H", "2a", 0.3676, 0.8701, 0.0345], ["H", "2a", 0.4555, 0.2927, 0.0229], ["O", "2a", 0.2485, 0.1694, 0.3604], ["N", "2a", 0.3398, 0.946, 0.7929], ["N", "2a", 0.3591, 0.1021, 0.1117], ["N", "2a", 0.3814, 0.2749, 0.2728], ["N", "2a", 0.4721, 0.8784, 0.8272], ["S", "2a", 0.4008, 0.4014, 0.4297]], "relaxed_in": "r²SCAN+rVV10", "starting_structure": "a measured one from the Crystallography Open Database"}, "values": {"sites": {"C1": {"Vzz_1e21_V_per_m2": 3.34, "asymmetry": 0.12}, "C2": {"Vzz_1e21_V_per_m2": 3.22, "asymmetry": 0.22}, "C3": {"Vzz_1e21_V_per_m2": 2.11, "asymmetry": 0.45}, "C4": {"Vzz_1e21_V_per_m2": 2.23, "asymmetry": 0.3}, "C5": {"Vzz_1e21_V_per_m2": 2.98, "asymmetry": 0.24}, "C6": {"Vzz_1e21_V_per_m2": -2.73, "asymmetry": 0.62}, "C7": {"Vzz_1e21_V_per_m2": 1.56, "asymmetry": 0.61}, "C8": {"Vzz_1e21_V_per_m2": 2.7, "asymmetry": 0.13}, "C9": {"Vzz_1e21_V_per_m2": 3.18, "asymmetry": 0.18}, "C10": {"Vzz_1e21_V_per_m2": 2.45, "asymmetry": 0.4}, "C11": {"Vzz_1e21_V_per_m2": 2.17, "asymmetry": 0.31}, "C12": {"Vzz_1e21_V_per_m2": -3.03, "asymmetry": 0.71}, "C13": {"Vzz_1e21_V_per_m2": 3.38, "asymmetry": 0.4}, "C14": {"Vzz_1e21_V_per_m2": 3.55, "asymmetry": 0.11}, "C15": {"Vzz_1e21_V_per_m2": 3.03, "asymmetry": 0.37}, "C16": {"Vzz_1e21_V_per_m2": 1.25, "asymmetry": 0.69}, "C17": {"Vzz_1e21_V_per_m2": -2.71, "asymmetry": 0.77}, "C18": {"Vzz_1e21_V_per_m2": -1.67, "asymmetry": 0.63}, "H1": {"Vzz_1e21_V_per_m2": 2.92, "asymmetry": 0.04, "isotope": "2H", "quadrupole_coupling_size_MHz": 0.202, "highest_NQR_line_MHz": 0.153}, "H2": {"Vzz_1e21_V_per_m2": 2.88, "asymmetry": 0.09, "isotope": "2H", "quadrupole_coupling_size_MHz": 0.199, "highest_NQR_line_MHz": 0.154}, "H3": {"Vzz_1e21_V_per_m2": 2.87, "asymmetry": 0.06, "isotope": "2H", "quadrupole_coupling_size_MHz": 0.198, "highest_NQR_line_MHz": 0.152}, "H4": {"Vzz_1e21_V_per_m2": 2.83, "asymmetry": 0.06, "isotope": "2H", "quadrupole_coupling_size_MHz": 0.195, "highest_NQR_line_MHz": 0.149}, "H5": {"Vzz_1e21_V_per_m2": 2.93, "asymmetry": 0.06, "isotope": "2H", "quadrupole_coupling_size_MHz": 0.202, "highest_NQR_line_MHz": 0.155}, "H6": {"Vzz_1e21_V_per_m2": 2.68, "asymmetry": 0.07, "isotope": "2H", "quadrupole_coupling_size_MHz": 0.185, "highest_NQR_line_MHz": 0.142}, "H7": {"Vzz_1e21_V_per_m2": 2.92, "asymmetry": 0.08, "isotope": "2H", "quadrupole_coupling_size_MHz": 0.202, "highest_NQR_line_MHz": 0.155}, "H8": {"Vzz_1e21_V_per_m2": 2.77, "asymmetry": 0.06, "isotope": "2H", "quadrupole_coupling_size_MHz": 0.191, "highest_NQR_line_MHz": 0.146}, "H9": {"Vzz_1e21_V_per_m2": 2.87, "asymmetry": 0.09, "isotope": "2H", "quadrupole_coupling_size_MHz": 0.198, "highest_NQR_line_MHz": 0.153}, "H10": {"Vzz_1e21_V_per_m2": 2.8, "asymmetry": 0.08, "isotope": "2H", "quadrupole_coupling_size_MHz": 0.194, "highest_NQR_line_MHz": 0.149}, "H11": {"Vzz_1e21_V_per_m2": 2.9, "asymmetry": 0.06, "isotope": "2H", "quadrupole_coupling_size_MHz": 0.2, "highest_NQR_line_MHz": 0.153}, "H12": {"Vzz_1e21_V_per_m2": 2.44, "asymmetry": 0.25, "isotope": "2H", "quadrupole_coupling_size_MHz": 0.168, "highest_NQR_line_MHz": 0.137}, "H13": {"Vzz_1e21_V_per_m2": 2.81, "asymmetry": 0.07, "isotope": "2H", "quadrupole_coupling_size_MHz": 0.194, "highest_NQR_line_MHz": 0.149}, "H14": {"Vzz_1e21_V_per_m2": 2.76, "asymmetry": 0.08, "isotope": "2H", "quadrupole_coupling_size_MHz": 0.191, "highest_NQR_line_MHz": 0.147}, "O": {"Vzz_1e21_V_per_m2": -14.5, "asymmetry": 0.26, "isotope": "17O", "quadrupole_coupling_size_MHz": 8.98, "highest_NQR_line_MHz": 2.66}, "N1": {"Vzz_1e21_V_per_m2": 9.87, "asymmetry": 0.49, "Vzz_axis": "at 48° to its shortest bond (to C)", "isotope": "14N", "quadrupole_coupling_size_MHz": 4.88, "highest_NQR_line_MHz": 4.25}, "N2": {"Vzz_1e21_V_per_m2": -5.65, "asymmetry": 0.55, "Vzz_axis": "at 89° to the line to its nearest atom, an H", "isotope": "14N", "quadrupole_coupling_size_MHz": 2.79, "highest_NQR_line_MHz": 2.48}, "N3": {"Vzz_1e21_V_per_m2": -6.89, "asymmetry": 0.54, "Vzz_axis": "at 66° to its shortest bond (to C)", "isotope": "14N", "quadrupole_coupling_size_MHz": 3.4, "highest_NQR_line_MHz": 3.01}, "N4": {"Vzz_1e21_V_per_m2": -9.7, "asymmetry": 0.31, "Vzz_axis": "at 79° to its shortest bond (to C)", "isotope": "14N", "quadrupole_coupling_size_MHz": 4.79, "highest_NQR_line_MHz": 3.96}, "S": {"Vzz_1e21_V_per_m2": 16.6, "asymmetry": 0.96, "isotope": "33S", "quadrupole_coupling_size_MHz": 27.8, "highest_NQR_line_MHz": 15.9}}}, "ground_state": {"method": "r²SCAN+rVV10", "program": "dft", "energy_above_hull_meV_per_atom": 243, "magnetic_order": "none"}, "notes_on_the_results": {"notes": ["By Löwdin's projections, N1's p orbital along the axis of Vzz holds 0.97 electrons, and the two across it 1.44 each on average; N3's p orbital along the axis of Vzz holds 1.57 electrons, and the two across it 1.22 each on average; N4's p orbital along the axis of Vzz holds 1.54 electrons, and the two across it 1.12 each on average. These counts move charge from anions to cations, so they compare only between sites with like neighbours, and to about 0.03 electron. In our tests such counts followed large changes of a gradient, but not always those of about 10%.", "Where the asymmetry is near 1, Vzz's sign and axis say little.", "The remaining notes are on the crystal's structure and ground state.", "In our tests on crystals of molecules, so narrow a gap in r²SCAN+rVV10 was typically 25 to 40% narrower than HSE06's, which may itself be too narrow."]}, "run_times": {"this_property": ["r²SCAN+rVV10 single point with electric field gradients (76 atoms, 54 k-points): 2.2 min on 16 vCPUs (Intel Xeon).", "r²SCAN+rVV10 single point (76 atoms, 54 k-points): 1.7 min on 16 vCPUs (Intel Xeon).", "Together these used 62 vCPU-minutes."]}}